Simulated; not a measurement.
{"formula": "AcCrUO6", "space_group": "P-31c", "property": "magnetocrystalline anisotropy and orbital moments", "method": {"name": "r²SCAN with spin–orbit coupling, in the projected form, self-consistently", "program": "dft", "known_error": "On insulators with first-row d³ or high-spin d⁵ ions in our tests, it missed the measured anisotropy by up to 0.35 meV per magnetic atom. On eight of those in the DFT code, second variation missed by up to 0.13 meV, which was half of that crystal's measured value, and gave the wrong sign for one with a tiny anisotropy. r²SCAN has no unique form for spins that can tilt. On 60 random magnets with small cells, in the DFT code but with older PAW data and coarser k-meshes, the spin–orbit part in its multicollinear form, which we trust less, differed from the projected form's by a median of 21%, and had the other sign for 6."}, "notes": ["These values belong to the calculated collinear order, which may well not be the real one, and another order would have others.", "The anisotropy is for 0 K, and includes the dipolar energy.", "The remaining notes are on the crystal's structure and ground state.", "In our tests on oxides, the gap in r²SCAN with a U missed measured ones by 0.5 eV on average, and was about as often too wide as too narrow.", "With spin–orbit coupling a gap in r²SCAN+U is usually too narrow, so it needn't be nearer the real one than the gap without.", "r²SCAN+U can choose the wrong magnetic order, or give one to a crystal that really has none."], "caution": "Some of these results are doubtful; see the notes after them.", "values": {"anisotropy_constant_MJ_per_m3": -0.027, "anisotropy_energy_meV_per_magnetic_atom": -0.023, "easy_plane_at_right_angles_to": "c", "direction_is_clear_of_the_known_error": false}, "structure": {"cell": {"a": 5.394, "c": 10.774}, "sites": [["Cr", "2c", "1/3", "2/3", 0.25], ["Ac", "2b", 0, 0, 0], ["U", "2d", "2/3", "1/3", 0.25], ["O", "12i", 0.0116, 0.3738, 0.1466]], "relaxed_in": "r²SCAN+U (U = 1 eV on Cr and 1 eV on uranium)", "starting_structure": "a calculated one from the Alexandria database"}, "ground_state": {"method": "r²SCAN+U", "program": "dft", "energy_above_hull_meV_per_atom": 8, "magnetic_order": "antiferromagnetic", "kind_of_order_is_decided_in_this_method": false}, "notes_on_the_results": {"notes": ["In the calculated order, spins are parallel out to 5.39 Å, and opposed in all of the Cr–Cr pairs at 6.22 Å and in all at 8.23 Å. The real crystal's pattern can be another.", "The anisotropy is from self-consistent runs with spin–orbit coupling, which is too strong in a 5f shell for second variation. In r²SCAN, without the coupling, the spin moments within atomic spheres are Cr ±2.37, U ±0.08 μB. This calculation leaves out the U, so its moments and gap differ from the ground state's. Without spin–orbit coupling, and on a rough k-mesh, the gap is about 1.2 eV. With the coupling, the narrowest in the self-consistent runs is 1.00 eV.", "The spins come out lying in the plane at right angles to c. Along c they cost 0.0232 meV per magnetic atom more, so K = −0.0274 MJ/m³. K is less than semilocal functionals usually miss by in an insulator, so which direction is easier isn't settled.", "None of our tests against measurement had a 5f shell with so small a moment, or none.", "The dipolar part is summed over the spin density of the run without spin–orbit coupling. It leaves out each atom's field on itself, taking an atom to be all the points that lie nearest to it. With touching spheres as the atoms, it would be −0.0237 meV per magnetic atom, in place of −0.0262.", "In its projected form, r²SCAN sees the spin density only along the direction that is being tested, so a tilt of the spins away from that direction has no exchange field.", "The finest k-mesh has 196 points, with a smearing of 0.05 eV. The directions are compared by their free energies at that smearing. The PAW data and the cutoff, of 594 eV, are the defaults of the DFT code.", "The remaining notes are on the crystal's structure and ground state.", "The magnetic order is undecided, since the lowest states are too close to rank with confidence.", "The gap depends on the order: in r²SCAN+U and on the same k-points, another state, with a net moment of 3.0 μB per formula unit, has a gap that is 0.21 eV narrower."]}, "run_times": {"this_property": ["r²SCAN single point (18 atoms, 48 k-points, spin-polarised): 27 s on 16 vCPUs (Intel Xeon).", "NumPy and SciPy, dipolar sum over the spin density: 10 s on 16 vCPUs (Intel Xeon).", "r²SCAN+SOC single point, 4 runs (18 atoms, non-collinear): from 49 s (48 k-points) to 3.0 min (196 k-points) on 16 vCPUs (Intel Xeon), summing to 6.0 min.", "Together these used 1.8 vCPU-hours."]}}